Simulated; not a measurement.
{"formula": "Ca2Ni3PdSb4", "space_group": "P-4m2", "property": "relaxed structure and formation energy", "method": {"name": "r²SCAN", "program": "dft", "known_error": "On compounds other than oxides and halides in our tests, it missed measured formation enthalpies by 0.06 eV per atom and volumes by 1.6% on average. Its competing phases and elements may have used any of our builds. Put on one zero, their energies agreed within 0.13 meV per atom in nine of ten, but about one magnetic run in fifty ended in another state."}, "notes": ["A learned potential took the relaxation's first steps, and DFT finished it. No distortion of lower symmetry was looked for, except any that an order of spins or orbitals brings, so the crystal may be unstable against one.", "The values with spin–orbit coupling rest on a further run, with no atom moved. All the others leave it out.", "The hull is built from a list of measured and predicted phases of these elements, in the same method. Most of those were relaxed by a learned potential and then loosely by DFT, which in a few left the potential's cell as it was.", "In our tests the cohesive energies of 22 transition metals missed by 0.4 eV per atom on average, and a compound carries its elements' errors in proportion.", "The states at the Fermi level are averaged over about 0.1 eV.", "A label such as Ni1 counts that element's sites, in the structure's order.", "Our list of phases has no other structure of this formula, so none was compared."], "values": {"formation_energy_eV_per_atom": -0.594, "energy_above_hull_meV_per_atom": 36, "cohesive_energy_eV_per_atom": 3.83, "band_gap_eV": 0.0, "states_at_fermi_level_per_eV_per_atom": 0.51, "unenhanced_sommerfeld_coefficient_mJ_per_K2_per_mol_of_atoms": 1.2, "density_g_per_cm3": 6.93, "volume_Å3_per_atom": 20.37, "magnetic_order": "none", "formation_energy_with_spin_orbit_eV_per_atom": -0.59, "band_gap_with_spin_orbit_eV": 0.0, "states_at_fermi_level_with_spin_orbit_per_eV_per_atom": 0.51, "dimensions_of_bonding": 3, "is_polar": false, "nearest_neighbours_Å": {"Ni–Sb": 2.48, "Pd–Sb": 2.63, "Ca–Ni": 3.33}, "neighbours": {"Ca": "6 Ni (2 at 3.33 and 4 at 3.45 Å), 2 Pd at 3.33 Å and 8 Sb (4 at 3.34 and 4 at 3.46 Å) [1 more Sb at 3.86 Å]", "Ni1": "4 Sb at 2.63 Å, 4 Pd at 3.16 Å and 4 Ca at 3.33 Å", "Ni2": "5 Sb (1 at 2.48 and 4 at 2.55 Å) and 4 Ca at 3.45 Å", "Pd": "4 Sb at 2.63 Å, 4 Ni at 3.16 Å and 4 Ca at 3.33 Å", "Sb1 and Sb2": "4 Ni at 2.55 Å, 4 Sb at 3.16 Å and 4 Ca at 3.46 Å [distorted cuboctahedron]", "Sb3": "3 Ni (1 at 2.48 and 2 at 2.63 Å), 2 Pd at 2.63 Å and 4 Ca at 3.34 Å [1 more Ca at 3.86 Å]"}, "lowest_mixture_of_other_formulas": [{"formula": "NiSb", "space_group": "P6_3/mmc", "share_of_atoms": 0.45, "formation_energy_eV_per_atom": -0.255, "structure_is_from": "the Materials Project"}, {"formula": "CaPdSb", "space_group": "Pnma", "share_of_atoms": 0.3, "formation_energy_eV_per_atom": -1.014, "structure_is_from": "the Materials Project"}, {"formula": "Ca4Sb3", "space_group": "Pbam", "share_of_atoms": 0.175, "formation_energy_eV_per_atom": -1.208, "structure_is_by_analogy": true}, {"formula": "Ni", "share_of_atoms": 0.075}], "energy_above_that_mixture_meV_per_atom": 36}, "structure": {"cell": {"a": 4.464, "c": 10.219}, "sites": [["Ca", "2g", 0, 0.5, 0.2417], ["Ni", "1a", 0, 0, 0], ["Ni", "2g", 0, 0.5, 0.6212], ["Pd", "1b", 0.5, 0.5, 0], ["Sb", "1c", 0.5, 0.5, 0.5], ["Sb", "1d", 0, 0, 0.5], ["Sb", "2g", 0, 0.5, 0.8639]], "relaxed_in": "r²SCAN", "before_relaxation": {"source": "a calculated one from the Alexandria database", "space_group": "P-4m2", "cell": {"a": 4.525, "c": 10.203}, "sites": [["Ca", "2g", 0, 0.5, 0.2399], ["Ni", "1a", 0, 0, 0], ["Ni", "2g", 0, 0.5, 0.6208], ["Pd", "1b", 0.5, 0.5, 0], ["Sb", "1c", 0.5, 0.5, 0.5], ["Sb", "1d", 0, 0, 0.5], ["Sb", "2g", 0, 0.5, 0.8648]]}}, "notes_on_the_results": {"notes": ["The formation energy is relative to fcc Ca, ferromagnetic fcc Ni, fcc Pd (ferromagnetic in r²SCAN, unlike the real metal; the moments lower that metal by about 10 meV per Pd atom) and rhombohedral Sb.", "No lower state came from starting with parallel or opposed spins."]}, "run_times": {"relaxation_and_ground_state": ["The learned potential PET-OMat, first guess at the structure, which DFT may not use (10 atoms): 11 s on 4 vCPUs (AMD EPYC).", "r²SCAN single point, 9 runs (10 atoms): from 10 s (196 k-points, light settings) to 24 s (432 k-points) on 4 vCPUs (AMD EPYC), summing to 2.3 min.", "r²SCAN single point, 3 runs (20 atoms, spin-polarised, light settings): from 20 s (98 k-points) to 46 s (128 k-points) on 16 vCPUs (AMD EPYC), summing to 91 s.", "r²SCAN relaxation (10 atoms, 196 k-points, 4 steps): 12 s on 16 vCPUs (AMD EPYC).", "r²SCAN single point with band energies (10 atoms, 256 k-points, bands at 115 k-points): 18 s on 16 vCPUs (AMD EPYC).", "r²SCAN single point with density of states (10 atoms, 147 k-points, 1,176-point k-mesh for the density of states): 13 s on 16 vCPUs (AMD EPYC).", "r²SCAN+SOC single point with density of states (10 atoms, 147 k-points, 1,176-point k-mesh for the density of states): 44 s on 16 vCPUs (AMD EPYC).", "Together these used 58 vCPU-minutes."]}}